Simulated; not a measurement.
{"formula": "PtGeSe", "space_group": "Pca2_1", "property": "band gap under pressure", "method": {"name": "r²SCAN, from cells of slightly less and more volume with the shape and atoms relaxed, at 0 K", "program": "dft", "known_error": "In our tests of r²SCAN on nine mostly stiff crystals without moments, the gap's dE/d ln V was on average 1.0 eV from the measured one and its dE/dP 7 meV per GPa, though a soft crystal's error per GPa can be many times that."}, "notes": ["The slopes leave out spin–orbit coupling, which can change them."], "structure": {"cell": {"a": 6.054, "b": 6.111, "c": 6.025}, "sites": [["Pt", "4a", -0.0095, 0.2605, 0], ["Ge", "4a", 0.1177, 0.6253, 0.1212], ["Se", "4a", 0.1166, 0.1368, 0.3886]], "relaxed_in": "r²SCAN", "starting_structure": "a measured one from the Crystallography Open Database"}, "values": {"gap_slope_with_pressure_meV_per_GPa": 27.1, "gap_slope_with_log_volume_eV": -3.62, "least_direct_gap_slope_with_log_volume_eV": -4.74, "hydrostatic_bulk_modulus_GPa": 134}, "ground_state": {"method": "r²SCAN", "program": "dft", "energy_above_hull_meV_per_atom": 0, "band_gap_eV": 0.61, "band_gap_with_spin_orbit_eV": 0.6, "magnetic_order": "none"}, "notes_on_the_results": {"notes": ["With 2% less and more volume (steps of 0.02 in ln V), and the shape and atoms relaxed, the pressure changes by +2.82 and −2.54 GPa, which is a bulk modulus of 134 GPa. Each 1% of volume changes a by 0.32%, b by 0.36% and c by 0.32%.", "The r²SCAN gap changes by +74 meV when squeezed and by −71 meV when stretched, so dE/d ln V is −3.62 eV and dE/dP is 27.1 meV per GPa.", "The least direct gap changes by +97 meV when squeezed and by −93 meV when stretched, so its dE/d ln V is −4.74 eV and its dE/dP is 35.4 meV per GPa.", "The remaining notes are on the crystal's structure and ground state.", "At its size, the gap in r²SCAN is typically 20 to 40% too narrow, by our tests, and can be under half the real one."]}, "run_times": {"this_property": ["r²SCAN relaxation in a fixed cell, 6 runs (12 atoms, 200 k-points): from 14 s (1 step) to 28 s (4 steps) on 16 vCPUs (AMD EPYC), summing to 2.2 min.", "r²SCAN single point with band energies, 3 runs (12 atoms, 96 k-points, bands at 47 k-points): 23 to 25 s each on 4 vCPUs (AMD EPYC), summing to 71 s.", "Together these used 40 vCPU-minutes."]}}